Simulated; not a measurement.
{"formula": "Cd4OF6", "space_group": "P4_2/nmc", "property": "spin–orbit splittings at the band edges", "method": {"name": "r²SCAN with spin–orbit coupling", "program": "dft", "known_error": "In our tests on 11 semiconductors with no atom heavier than tellurium, r²SCAN's split-off energies were typically 5% under the measured ones (in Carrier and Wei, arXiv:cond-mat/0403409), while its gaps are usually too narrow, and its spin splittings have had only one test against measurement (Sakano et al., arXiv:1205.3005)."}, "notes": ["The bands, and so the gap, were made self-consistent with spin–orbit coupling, with no atom moved.", "The crystal has an inversion, which with time reversal keeps every level twofold, so no band's spins are split.", "Coordinates of k are in the reciprocal axes of the conventional cell.", "The remaining notes are on the crystal's structure and ground state.", "The gap of an oxide of Zn, Cd, In or tetravalent Sn in r²SCAN is often half the real one."], "caution": "The crystal's structure or ground state is in some doubt; see the notes after the results.", "values": {"r²SCAN_gap_without_the_coupling_eV": 2.5, "r²SCAN_gap_with_the_coupling_eV": 2.49, "valence_top_at": "near k = (0, 0, 0.42)", "conduction_bottom_at": "Γ", "valence_spin_splitting_meV": 0, "valence_spin_splitting_coefficient_α_eV_Å": 0, "conduction_spin_splitting_meV": 0, "conduction_spin_splitting_coefficient_α_eV_Å": 0}, "structure": {"origin_choice": 2, "cell": {"a": 7.508, "c": 5.411}, "sites": [["Cd", "8g", 0.25, 0.002, 0.053], ["O", "2a", 0.75, 0.25, 0.75], ["F", "4d", 0.25, 0.25, 0.3232], ["F", "8f", 0.5372, 0.4628, 0.25]], "relaxed_in": "r²SCAN", "starting_structure": "a measured one from the Crystallography Open Database"}, "ground_state": {"method": "r²SCAN", "program": "dft", "energy_above_hull_meV_per_atom": 0, "magnetic_order": "none"}, "notes_on_the_results": {"notes": ["Without the coupling, neither edge is a threefold level that lies clear of the other bands, so no split-off energy is given.", "The remaining notes are on the crystal's structure and ground state.", "Learned potentials relaxed some other structures of this formula and put them higher, and DFT didn't calculate them, so one may still be lower."]}, "run_times": {"this_property": ["r²SCAN+SOC single point with band energies (22 atoms, 45 k-points, with a search for the band edges over many further k-points): 19 s on 16 vCPUs (AMD EPYC)."]}}